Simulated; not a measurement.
{"formula": "SrIr2Ge2", "space_group": "I4/mmm", "property": "plasma frequency and Fermi velocity", "method": {"name": "r²SCAN", "program": "The DFT code and BoltzTraP2 26.3.1", "known_error": "In our tests on 28 metals, its plasma frequencies missed the measured ones by 13% in the median and were mostly too high, most of all in the magnets Fe and FeSn, at 1.7 and 2.6 times the measured."}, "notes": ["BoltzTraP2 interpolated the bands from 187 irreducible k-points. The sums over the Fermi surface are at 300 K, without spin–orbit coupling. The plasma frequency is Drude's, unscreened. All electrons are taken to have one mean free path λ, which isn't calculated. Correlations that make electrons heavier are left out."], "values": {"plasma_frequency_eV": 4.03, "rms_fermi_velocity_1e5_m_per_s": 7.14, "resistivity_times_mean_free_path_1e-16_ohm_m2": 22.4, "lowest_plasma_frequency_eV": 3.45, "highest_plasma_frequency_eV": 4.98, "resistivity_times_mean_free_path_along_best_axis_1e-16_ohm_m2": 16.4, "resistivity_times_mean_free_path_along_worst_axis_1e-16_ohm_m2": 27.4}, "structure": {"cell": {"a": 4.199, "c": 10.795}, "sites": [["Sr", "2a", 0, 0, 0], ["Ir", "4d", 0, 0.5, 0.25], ["Ge", "4e", 0, 0, 0.3687]], "relaxed_in": "r²SCAN", "starting_structure": "a calculated one from the Materials Project"}, "ground_state": {"method": "r²SCAN", "program": "dft", "energy_above_hull_meV_per_atom": 0, "magnetic_order": "none"}, "notes_on_the_results": {"notes": ["The plasma frequency is 3.45 eV in the ab plane and 4.98 along c, with a root mean square of 4.03.", "The resistivity times λ is 27.4 × 10⁻¹⁶ Ω m² in the ab plane and 16.4 along c, with a harmonic mean of 22.4."]}, "run_times": {"this_property": ["r²SCAN single point with band energies, 3 runs (5 atoms, 512 k-points): from 7 s (bands at 89 k-points) to 20 s (bands at 320 k-points) on 4 vCPUs, summing to 41 s.", "BoltzTraP2, band interpolation and Boltzmann transport, 2 runs (5 atoms, 4 bands): 7 s (89 irreducible k-points) and 7 s (187 irreducible k-points) on 4 vCPUs (AMD EPYC).", "Together these used 3.7 vCPU-minutes."]}}